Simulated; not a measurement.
{"formula": "SrIn2As2", "space_group": "P6_3/mmc", "property": "the elastic constants, and the bulk, shear and Young's moduli", "method": {"name": "small strains, starting from the crystal as relaxed in PBEsol", "program": "our DFT code", "run_in": "PBEsol", "as_run": ["Our DFT code strained the relaxed crystal, in PBEsol."], "in_general": "The cell is strained slightly along each independent direction, its atoms are relaxed, and the elastic constants are read from the stresses, in the ground state's own method and magnetic order. The moduli are Hill's means for a dense polycrystal at 0 K. They say how a perfect crystal gives at first, and nothing of when it yields or breaks. Our DFT code, VASP or ABINIT gives the forces and stresses, and our own scripts fit the constants to them. Outside our DFT code they also relax the atoms, and they correct VASP's stress for its cutoff."}, "notes": ["Our DFT code strained the relaxed crystal, in PBEsol."], "values": {"bulk_modulus_in_GPa": 49, "shear_modulus_in_GPa": 30, "Young's_modulus_in_GPa": 76}, "structure": {"cell": {"a": 4.227, "c": 17.991}, "sites": [["Sr", "2a", 0, 0, 0], ["In", "4f", "1/3", "2/3", 0.1728], ["As", "4f", "1/3", "2/3", 0.6081]], "relaxed_in": "PBEsol", "starting_structure": "a calculated one from the Materials Project"}, "notes_on_the_results": {"notes": ["Elastic constants in GPa (atoms relaxed under strains of about 1%, x along a and y in the plane of a and b): C₁₁ = 92.0, C₁₂ = 27.5, C₁₃ = 28.7, C₃₃ = 88.4, C₄₄ = 28.7.", "A polycrystal, by Hill's mean: bulk modulus 49.2 GPa, shear modulus 30.4 GPa, Young's modulus 75.6 GPa, Poisson's ratio 0.24."]}, "run_times": {"this_calculation": ["Our DFT code, PBEsol relaxation in a fixed cell for the elastic constants, 5 runs (10 atoms, 1,024 k-points): from 22 s to 2.4 min (both of those: 4 steps) on 16 vCPUs, summing to 6.3 min.", "Our DFT code, PBEsol single point for the elastic constants (10 atoms, 1,024 k-points): 17 s on 4 vCPUs (AMD EPYC).", "Together these used 1.7 vCPU-hours."]}}